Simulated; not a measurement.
{"formula": "Cs2GeCl4", "space_group": "I4/mmm", "property": "Bader charges", "method": {"name": "r²SCAN+rVV10, with Bader's analysis of the density", "program": "our DFT code", "known_error": "In our tests on over 100 crystals, our DFT code's and VASP's mean charges of an element differed by 0.01 e in the median, and by about 0.3 e at most, in perchlorates, where our DFT code's match a calculation with all the electrons."}, "notes": ["Sites are numbered by element in the order of the structure's list, and are given only where an element's atoms differ by 0.05 e or more.", "A Bader charge is not an oxidation state: in a salt it's usually smaller, and in an alloy it also counts how the atoms share the space.", "Our own script averages the atoms' charges, and gives any maximum of the density on a bond between two like atoms of a non-metal or metalloid to those atoms.", "The remaining notes are on the crystal's structure and ground state.", "The gap of a halide in r²SCAN+rVV10 is typically 25 to 35% too narrow, by our tests."], "structure": {"cell": {"a": 5.221, "c": 17.04}, "sites": [["Cs", "4e", 0, 0, 0.3575], ["Ge", "2a", 0, 0, 0], ["Cl", "4c", 0, 0.5, 0], ["Cl", "4e", 0, 0, 0.1564]], "relaxed_in": "r²SCAN+rVV10", "starting_structure": "a calculated one from the Open Quantum Materials Database"}, "values": {"mean_charges_e": {"Cs": 0.87, "Ge": 1.17, "Cl": -0.73}, "charges_of_unlike_sites_e": {"Cl1": -0.69, "Cl2": -0.76}, "mean_basin_volumes_Å3": {"Cs": 38.4, "Ge": 15.6, "Cl": 32.8}}, "ground_state": {"method": "r²SCAN+rVV10", "program": "our DFT code", "energy_above_hull_meV_per_atom": 20, "magnetic_order": "none"}, "notes_on_the_results": {"notes": ["The basins leave out 4% of the cell, where the density is under 0.001 electrons per bohr³."]}, "run_times": {"this_property": ["Our DFT code, r²SCAN+rVV10 single point with Bader charges (7 atoms, 147 k-points): 20 s on 4 vCPUs (Intel Xeon)."]}}